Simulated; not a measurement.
{"formula": "RbSiH3", "space_group": "P2_1/m", "property": "lattice thermal conductivity", "of": {"temperature_K": 300}, "method": {"name": "the phonons' Boltzmann equation with three-phonon, four-phonon and isotope scattering, and wave-like tunnelling between branches, on forces from r²SCAN", "program": "The DFT code, phono3py 4.13 and FourPhonon 1.3, with our own scripts for the force constants", "known_error": "In our tests near 300 K, some in PBEsol, crystals that were too anharmonic for this method or had imaginary modes came out at 0.3 to 4 times the measured value."}, "notes": ["The crystal is taken as perfectly ordered, and any mixing of its elements on one kind of site, as in a solid solution, would usually lower the conductivity, and greatly if their masses differ widely.", "Wavevectors q are in the reciprocal axes of the conventional cell.", "The remaining notes are on the crystal's structure and ground state.", "The gap in r²SCAN is typically 20 to 30% too narrow, by our tests."], "caution": "Some of these results are doubtful; see the notes after them.", "structure": {"cell": {"a": 4.946, "b": 5.512, "c": 7.106, "beta": 109.05}, "sites": [["Rb", "2e", 0.1119, 0.25, 0.2481], ["Si", "2e", 0.4293, 0.25, 0.8165], ["H", "2e", 0.131, 0.25, 0.838], ["H", "4f", 0.3535, 0.0463, 0.6589]], "relaxed_in": "r²SCAN", "starting_structure": "a calculated one from the Open Quantum Materials Database"}, "values": {"conductivity_W_per_m_K": null}, "ground_state": {"method": "r²SCAN", "program": "dft", "energy_above_hull_meV_per_atom": 42, "magnetic_order": "none"}, "notes_on_the_results": {"notes": ["The conductivity isn't settled, since the calculation gives its phonons a mean width of 21.2% of their frequencies, counting none as over 100%, which is too wide for the method, whose limit is 8%. That width may be the method's error, since the crystal has stiff bonds, with phonons up to 1984 cm⁻¹, and where such bonds swing, as in a molecular ion, this method can overstate four-phonon scattering. Without four-phonon scattering, whose calculated rates are unsure once they are so high, the mean width would be 3.5%. The fitted force constants give no imaginary phonon.", "The solution itself came to 1.42 W/(m K), as a mean over directions. That and the figures below may be far off, and count as no values. In our tests, crystals that were too anharmonic mostly came out at 0.4 to 0.9 times their measured conductivities, but CuI at 4 times. The force constants were fitted to the forces in 142 randomly displaced supercells, with Born charges found by perturbation theory with r²SCAN.", "By direction, the solution came to 1.58 W/(m K) along a, 1.35 along b and 1.33 along c.", "The heat capacity is 1.34 MJ/(m³ K). In displacements as large as classical thermal motion's, the cubic forces are 22% of the harmonic ones. The strongest bonds set that figure, which says little of a loosely held atom. Over all the modes, most of which carry little heat, the phonons' widths are on average 21.2% of their frequencies, and would be 3.5% without four-phonon scattering. Four-phonon collisions make 26% of the scattering of those that carry the heat.", "Half of the heat is carried by phonons below 33 cm⁻¹, and nine tenths below 61, in a spectrum that reaches 1984 and whose widest gap runs from 998 to 1876. Half is carried by free paths of over 16 nm, in modes that hold 1.5% of the heat capacity. Half is carried by phonons that are faster than 1.6 km/s, and half by those that live longer than 7.9 ps. These medians follow whichever modes still carry the heat, so more scattering can raise them.", "By frequency, in steps of 10 cm⁻¹ from zero, the shares of the heat are 3, 18, 21, 22, 17, 7, 4 and 3%, with 3% above 80. By branch, counted from the lowest at each wavevector, the first 6 carry 40, 26, 21, 2, 4 and 3%, and the other 24 together 3%.", "These are the 8 modes with the largest shares of the heat on this mesh of 847 wavevectors, each with its number of equivalent wavevectors, its frequency, speed and lifetime, and their joint share: branch 1 at q = (0, 0, 1/7), ×2, 11 cm⁻¹, 1.5 km/s, 170 ps, 3.8%; branch 1 at q = (0, 1/11, 0), ×2, 9 cm⁻¹, 1.6 km/s, 170 ps, 3.3%; branch 2 at q = (0, 0, 1/7), ×2, 11 cm⁻¹, 1.6 km/s, 98 ps, 2.6%; branch 1 at q = (1/11, 1/11, 0), ×4, 13 cm⁻¹, 1.6 km/s, 70 ps, 2.6%; branch 3 at q = (1/11, 0, 0), ×2, 21 cm⁻¹, 3.2 km/s, 28 ps, 2.6%; branch 3 at q = (0, 1/11, 1/7), ×4, 28 cm⁻¹, 3.2 km/s, 9.9 ps, 1.6%; branch 3 at q = (1/11, 0, −1/7), ×2, 23 cm⁻¹, 2.9 km/s, 15 ps, 1.3%; branch 3 at q = (0, 1/11, 0), ×2, 17 cm⁻¹, 3.0 km/s, 19 ps, 1.3%. The modes nearest Γ also stand for the longer waves that the mesh misses, so their shares, and those of the lowest frequencies, depend on the mesh. The four-phonon rates are sampled at random, so the lifetime and share of a mode that is scattered mostly that way can be far off.", "It would be 34% higher without four-phonon scattering, the same with one isotope of each element, and the same by relaxation times, which treat every collision as resisting the flow. Tunnelling between modes gives 24% of it, or 0.34 W/(m K), which is left out of the shares of the heat above. Our own correction for the longest sound waves, which phono3py's mesh samples poorly, gives 10% of the conductivity. In grains of 100 nm, whose walls scatter every phonon, it is 1.17 W/(m K), or 82% as much. That includes 0.34 W/(m K) of tunnelling, which was calculated again with the walls' scattering added to the modes' widths. Of the heat in those grains, tunnelling aside, half is carried below 37 cm⁻¹ and nine tenths below 68, and the lowest three branches carry 85%. With tunnelling, the conductivity within such a grain is 1.35 W/(m K) along a, 1.13 along b and 1.06 along c. Tunnelling isn't calculated again for the mean values without four-phonon scattering and with one isotope of each element, but is held at 0.34 W/(m K).", "By the fitted force constants, the lowest optical mode at Γ is 53 cm⁻¹, moving the atoms mostly along b, with 85% of its kinetic energy on Rb and 13% on Si; and the lowest mode of the waves that double the cell, at q = (0, 0, 1/2), is 31 cm⁻¹, moving the atoms mostly along b, with 72% of its kinetic energy on Rb and 26% on Si. Under 40 cm⁻¹ the fit can be off by tens of cm⁻¹, and can hide a weak instability. A mode can be low because its atoms are heavy, so these shares needn't show which atom is held most loosely.", "At 300 K its phonons are strongly damped. Heat then also shifts their frequencies, which is left out, and can change the value by a third or more. The widths and the four-phonon share may be too high, and the conductivity too low, since the crystal has stiff bonds, with phonons up to 1984 cm⁻¹, and where such bonds swing, as in a molecular ion, this method can overstate four-phonon scattering. Hydrogen's zero-point motion is large, and its effect on the force constants is left out. In our test, r²SCAN gave LiH 1.5 times its measured conductivity, and NaH 3 times a pressed pellet's.", "A separate calculation of its harmonic spectrum, by frozen waves, found no imaginary mode at its own wavevectors."]}, "run_times": {"this_property": ["Drawing of randomly displaced supercells: 2 s on 4 vCPUs (AMD EPYC).", "r²SCAN single point, 104 runs: from 6 s (50 atoms, 2×2×2 k-mesh) to 10 s (50 atoms, 18 k-points) on 16 vCPUs (AMD EPYC), summing to 13 min.", "r²SCAN single point, 42 runs: from 10 s (30 atoms, 12 k-points) to 16 s (30 atoms, 16 k-points) on 4 vCPUs (AMD EPYC), summing to 8.6 min.", "r²SCAN DFPT permittivity and Born charges with their ground state (10 atoms, 80 k-points, further k-points of its own for the field's response): 10 s on 16 vCPUs (AMD EPYC).", "phono3py and FourPhonon, phonon Boltzmann transport with three-phonon scattering and randomly sampled four-phonon processes, after a fit of force constants to given forces (10 atoms, 847 three-phonon q-points): 3.9 min on 16 vCPUs (AMD EPYC).", "Together these used 5.0 vCPU-hours."]}}